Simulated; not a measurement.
{"formula": "V2Cr3Si3", "space_group": "Ibam", "property": "magnetic ground state among collinear orders", "method": {"name": "r²SCAN", "program": "dft", "known_error": "On metals of V to Ni other than oxides and halides in our tests, it told rightly whether a magnet has a net moment or is an antiferromagnet in 82 of 96, made strong magnets' net moments 14% too large on average, and gave moments to 13 of 22 that have no magnetic order."}, "notes": ["The moments are spins alone, and a site's is that within a sphere whose radius is about 0.4 of its atom's shortest bond.", "A label such as Cr1 counts that element's sites, in the structure's order.", "r²SCAN puts the magnetic metals Cr, Fe and Co too low in energy beside many of their compounds, so one that has been made can seem unstable, most of all where that element is among its competing phases.", "r²SCAN can give a metal moments that are too large, or that the real one lacks, and can choose the wrong order."], "caution": "Some of these results are doubtful; see the notes after them.", "values": {"magnetic_order": "antiferromagnetic", "kind_of_order_is_decided_in_this_method": true, "net_moment_μB_per_formula_unit": 0.0, "site_moments_μB": {"V": [0.54, -0.54], "Cr1": [2.03, -2.03], "Cr2": [2.25, -2.25]}, "list_of_orders": [{"order": "the ground state's order (spins opposed in all of the Cr1–Cr1 pairs at 2.34 Å, all of the Cr2–Cr2 pairs at 2.72 Å, none at 4.05 Å and none at 4.44 Å)", "energy_meV_per_magnetic_atom": -85}, {"order": "spins opposed in all of the Cr1–Cr1 pairs at 2.34 Å, all of the Cr2–Cr2 pairs at 2.72 Å, none at 4.05 Å and all at 4.44 Å", "energy_meV_per_magnetic_atom": -81}, {"order": "spins opposed in all of the Cr1–Cr1 pairs at 2.34 Å, all of the Cr2–Cr2 pairs at 2.72 Å, all at 4.05 Å and all at 4.44 Å", "energy_meV_per_magnetic_atom": -76}, {"order": "parallel spins (0.2 to 1.6 μB on Cr)", "energy_meV_per_magnetic_atom": 0}]}, "structure": {"cell": {"a": 9.324, "b": 9.311, "c": 4.683}, "sites": [["V", "8j", 0.223, 0.4247, 0], ["Cr", "4a", 0, 0, 0.25], ["Cr", "8j", 0.0744, 0.7267, 0], ["Si", "4b", 0.5, 0, 0.25], ["Si", "8j", 0.1683, 0.1653, 0]], "relaxed_in": "r²SCAN", "starting_structure": "a calculated one from the Materials Project"}, "ground_state": {"method": "r²SCAN", "program": "dft", "energy_above_hull_meV_per_atom": 15}, "notes_on_the_results": {"notes": ["By their coarse meshes of k-points, the list's energies can be several meV off.", "Spins are opposed in all of the Cr1–Cr1 pairs at 2.34 Å and in all of the Cr2–V pairs at 2.64 Å.", "This is the lowest state found from 35 collinear starts. The list's distances and energies, per V or Cr atom, are from rougher runs with fewer k-points, on one structure close to the final one. With the two compared states relaxed and with the full k-points, this state lies 52 meV per V or Cr atom below the state whose large Cr spins are parallel. The list leaves out further states, from −74 up.", "In its magnetic order, a distortion shifts atoms by up to 0.03 Å, which is averaged out in the structure that is given."]}}